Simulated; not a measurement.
{"formula": "V7(PO4)6", "space_group": "P-1", "property": "refractive index and optical absorption", "method": {"name": "r²SCAN+U by independent particles, moved to HSE06's gap, without excitons, local fields, phonons or spin–orbit coupling", "program": "dft", "known_error": "We have no test on magnets, and in our tests on 54 other crystals with direct gaps over 1.2 eV, it missed the refractive index measured below the gap by 3% on average."}, "notes": ["HSE06 can hold up moments and open a false gap in a compound that is really a metal, as many with one d electron or a mixed valence are.", "The onsets share the error of HSE06's gap. In our tests on seven magnetic oxides of Ti or V, HSE06's gap was 0.9 to 2.2 eV wider than the measured one.", "The remaining notes are on the crystal's structure and ground state.", "In our tests on oxides, the gap in r²SCAN with a U missed measured ones by 0.5 eV on average, and was about as often too wide as too narrow.", "r²SCAN+U can choose the wrong magnetic order, or give one to a crystal that really has none."], "caution": "Some of these results are doubtful; see the notes after them.", "structure": {"cell": {"a": 6.398, "b": 8.084, "c": 9.267, "alpha": 106, "beta": 108.43, "gamma": 101.95}, "sites": [["V", "1a", 0, 0, 0], ["V", "2i", 0.0454, 0.7127, 0.5205], ["V", "2i", 0.2746, 0.8107, 0.2829], ["V", "2i", 0.3908, 0.4646, 0.1172], ["P", "2i", 0.0956, 0.593, 0.8367], ["P", "2i", 0.2254, 0.142, 0.7686], ["P", "2i", 0.3982, 0.2418, 0.3725], ["O", "2i", 0.0149, 0.1781, 0.6586], ["O", "2i", 0.0684, 0.5464, 0.6556], ["O", "2i", 0.1309, 0.7868, 0.929], ["O", "2i", 0.1231, 0.5327, 0.1644], ["O", "2i", 0.2088, 0.945, 0.7051], ["O", "2i", 0.2262, 0.1985, 0.9437], ["O", "2i", 0.2471, 0.2862, 0.4659], ["O", "2i", 0.2737, 0.05, 0.2389], ["O", "2i", 0.3057, 0.5335, 0.9167], ["O", "2i", 0.3664, 0.7514, 0.5027], ["O", "2i", 0.4534, 0.2615, 0.773], ["O", "2i", 0.4506, 0.3739, 0.2893]], "relaxed_in": "r²SCAN+U (U = 1 eV on V)", "starting_structure": "a calculated one from the Materials Project"}, "values": {"refractive_index_at_long_wavelengths": 2.05, "electronic_permittivity": 4.21, "refractive_index_at_589_nm": 1.5, "refractive_index_at_589_nm_by_polarisation": {"at 4° from b": 1.15, "at 11° from a": 1.56, "nearly perpendicular to the ab plane": 1.74}, "birefringence_at_long_wavelengths": 0.411, "birefringence_at_589_nm": 0.587, "abbe_number": null, "onset_of_direct_absorption_at_1_per_μm_eV": 1.3, "onset_above_band_gap_eV": 0.0, "onset_of_direct_absorption_at_10_per_μm_eV": 1.4, "direct_absorption_at_589_nm_per_μm": 2.2, "efficiency_of_an_ideal_solar_cell_0.5_μm_thick_by_direct_absorption_percent": 26.3}, "ground_state": {"method": "r²SCAN+U", "program": "dft", "energy_above_hull_meV_per_atom": 11, "magnetic_order": "antiferromagnetic"}, "notes_on_the_results": {"notes": ["Every transition is moved up by 1.00 eV, which makes the least direct gap 1.29 eV, as in HSE06. That is also its band gap.", "The transition across r²SCAN+U's least direct gap is forbidden or nearly so: its Kane energy 2|p|²/m is under 0.01 eV. No transition at that point up to 3.0 eV higher has a mean Kane energy of 1 eV.", "Some polarisation reaches 1 per μm at 1.29 eV, and at 1.38 eV all of them do, a spread of 0.09 eV. The first polarisation lies at 65° from a and the last at 16° from a, 79° apart.", "Up to 8 eV, the mean ε₂, smoothed by 0.1 eV, has peaks of 5.4 at 1.5 eV, 0.30 at 3.1 eV and 1.1 at 4.9 eV.", "Light of 589 nm lies above the direct gap, so the index there is the real part of a complex one, which we haven't tested and which can change fast with the wavelength. The mean index rises by 0.3011 from 656 to 486 nm, for an Abbe number of 1.7, which doesn't count, since the crystal absorbs at or near those wavelengths.", "Sunlight (AM1.5G) offers 36.0 mA/cm² above the band gap of 1.29 eV, of which a film 500 nm thick on a mirror, with no reflection at its front, absorbs 28.9. With only the radiative loss of a perfect absorber with that gap, a film's efficiency would be 26.3%. That is as uncertain as the absorption near the edge.", "The shift exceeds the gap that it corrects, so the strength of the absorption near the edge is uncertain. Where that absorption is strong, the index is uncertain too, even at long wavelengths. In a magnet one shift for all transitions is crude, and those within an ion's own shell, which colour many such crystals, are missing."]}, "run_times": {"this_property": ["HSE06 single point with band energies (74 atoms, 6 k-points, bands at 6 k-points, spin-polarised): 2.5 min on 32 vCPUs (AMD EPYC).", "r²SCAN+U single point with independent-particle optics (74 atoms, 48 k-points, 526 bands, k·p interpolation between the k-points, spin-polarised): 6.6 min on 16 vCPUs (AMD EPYC).", "r²SCAN+U single point with independent-particle optics (74 atoms, 48 k-points, 1 k-point for the optics, 152 empty bands, spin-polarised): 17 min on 16 vCPUs (AMD EPYC).", "Together these used 7.6 vCPU-hours."]}}